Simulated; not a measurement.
{"formula": "Ca3SnN", "space_group": "Pm-3m", "property": "optical response and colour of a metal", "method": {"name": "r²SCAN", "program": "dft", "known_error": "In our tests on 21 metals, its reflectance near 633 nm missed the measured one by 4 percentage points in the median, but by 19 to 28 in copper, TiN and AuAl₂, and in an earlier test by 38 in VN."}, "notes": ["The spectrum is that of independent particles, without local fields or spin–orbit coupling. The free electrons' damping isn't calculated, but taken as 0.1 eV. The transitions between bands are smeared by 0.1 eV, and their lifetimes, which would smooth peaks and dips, are left out.", "A reflectance is a flat surface's at normal incidence, and the colour is that of its mirror reflection in daylight. They and ε are means over polarisations. The film is free-standing and has that mean ε, and the sunlight is AM1.5G. The sphere is far smaller than the wavelength, and a value for a range is a mean over photon energy. The dip is the lowest clear local minimum from 390 to 750 nm, and its place is only rough.", "These are the figures of the magnetic order that is given, and can change much with that order. The plasma energy and colour can be far off if the moments are false.", "The lowest plasmon is taken as the first energy at which ε₁ rises through zero with an ε₂ under 2, or under 5 if that zero is sharp. The strongest peak of energy loss can lie far higher."], "caution": "The crystal's structure or ground state is in some doubt; see the notes after the results.", "values": {"unscreened_plasma_energy_of_free_electrons_eV": 3.06, "lowest_plasmon_eV": 7.22, "interband_onset_eV": null, "reflectance_percent": {"450 nm": 25, "550 nm": 19, "633 nm": 8, "650 nm": 8}, "permittivity_at_633_nm": {"ε1": 2.5, "ε2": 1.3}, "dip_in_reflectance": {"wavelength_nm": 640, "reflectance_percent": 8}, "interband_ε2": {"0.5 eV": 12, "0.75 eV": 15, "1 eV": 11, "1.25 eV": 6.3, "1.5 eV": 4.0, "2 eV": 1.0, "3 eV": 4.9, "5 eV": 5.4}, "colour_CIELAB": {"L*": 48, "a*": -11, "b*": -14, "C*": 18}, "sunlight_absorbed_by_an_opaque_piece_percent": 67, "daylight_through_a_10_nm_film_percent": 78, "absorption_of_a_small_sphere_in_water_um2_per_um3": {"400 to 700 nm": 8.6, "700 to 1350 nm": 19}, "mean_interband_ε2_from_800_to_2500_nm": 10}, "structure": {"cell": {"a": 4.885}, "sites": [["Ca", "3c", 0, 0.5, 0.5], ["Sn", "1a", 0, 0, 0], ["N", "1b", 0.5, 0.5, 0.5]], "relaxed_in": "r²SCAN", "starting_structure": "a calculated one from the Alexandria database"}, "ground_state": {"method": "r²SCAN", "program": "dft", "energy_above_hull_meV_per_atom": 0, "magnetic_order": "ferromagnetic"}, "notes_on_the_results": {"notes": ["The mean ε₁ first rises through zero at 1.58 eV, but with an ε₂ of 3.9 that is too damped to count as a plasmon. With such a loss a zero counts only if its width is under a fifth of its energy, and this one's width is 1.09 eV. The lowest zero that is sharp, or has little loss, is the plasmon at 7.22 eV.", "Up to 8 eV, the mean ε₂ of the transitions between bands has local peaks of 16 at 0.7 eV and 21 at 4.1 eV. It is already over 1 at 0.3 eV, the lowest energy that is looked at, so no onset is given. A clear window, in which it stays under 1 just above the plasmon, is looked for only where the plasmon lies under 5 eV.", "Between 0.5 and 5 eV, a small sphere of it in water absorbs with its most prominent peak at 1.42 eV, where its cross-section for each volume is 27 μm² per μm³ and ε is −1.5 + 4.8i. By 5 eV that cross-section has risen further, to 97. The sphere's plasmon needs ε₁ near −3.5 and a small ε₂.", "The remaining notes are on the crystal's structure and ground state.", "Learned potentials relaxed some other structures of this formula and put them higher, and DFT didn't calculate them, so one may still be lower.", "DFT often gives a metal weak moments that the real one lacks, so this one's may not be real.", "Spin–orbit coupling takes the ground state's largest spin moment from 0.27 to 0.09 μB."]}, "run_times": {"this_property": ["r²SCAN single point with independent-particle optics (5 atoms, 686 k-points, 49 empty bands, spin-polarised): 5.5 min on 4 vCPUs (AMD EPYC)."]}}